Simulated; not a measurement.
{"material": "amorphous As₁₇Te₈₃", "nominal_atomic_percent": {"As": 17.0, "Te": 83.0}, "how_its_cells_were_made": "A learned potential (a NEP) cooled 6 melts of about 100 atoms (starting temperature 1200 K) at 0.7 to 2.1 K/ps, under 0.3 GPa, and another, PET-MAD, annealed them. VASP, in r²SCAN+rVV10 without spin, then relaxed each glass's atoms and volume at 0 K. The melts were cooled under a load, which was chosen to bring six trial glasses near their measured densities. So fast a quench leaves more disorder than a real glass has, and the composition may really crystallise or unmix.", "cell": "Number 4 of 6. One cell's values scatter about the glass's.", "atoms_in_the_cell": {"As": 16, "Te": 81}, "structure": {"method": "A learned potential's quench, last relaxed in r²SCAN+rVV10 by our DFT code.", "cubic_cell_side_angstrom": 15.137, "positions_angstrom": {"As": [[7.63, 4.76, 1.34], [13.84, 13.17, 13.79], [0.43, 7.2, 11.64], [11.33, 15.05, 11.25], [3.71, 2.72, 0.84], [5.62, 6.79, 2.64], [11.75, 13.21, 6.46], [10.75, 7.66, 12.45], [9.98, 8.22, 8.51], [5.47, 13.61, 1.3], [13.1, 15.0, 9.45], [4.16, 14.68, 9.86], [9.22, 5.97, 11.34], [14.53, 4.72, 13.93], [0.38, 7.02, 14.19], [11.99, 8.36, 7.02]], "Te": [[12.24, 5.61, 14.98], [9.27, 2.74, 1.08], [14.78, 4.16, 3.31], [8.52, 3.09, 8.01], [13.26, 12.56, 8.55], [2.68, 6.07, 10.72], [13.95, 0.69, 14.01], [1.91, 1.82, 9.79], [9.7, 11.62, 6.85], [7.22, 12.66, 14.64], [2.7, 0.9, 2.39], [5.36, 11.45, 2.87], [2.49, 0.59, 13.49], [11.3, 9.35, 10.52], [3.91, 11.0, 8.92], [2.9, 7.77, 7.28], [7.66, 10.4, 11.69], [9.41, 12.55, 3.13], [6.09, 3.45, 12.91], [3.84, 8.46, 3.64], [13.02, 0.49, 1.62], [12.22, 9.53, 1.18], [6.44, 9.12, 7.44], [13.31, 9.86, 13.81], [6.82, 0.84, 8.01], [5.73, 12.27, 5.57], [2.44, 5.18, 6.38], [6.04, 12.71, 9.4], [2.1, 12.91, 10.23], [2.64, 4.14, 12.67], [2.88, 6.47, 14.6], [6.32, 5.65, 4.96], [14.39, 3.88, 10.18], [2.17, 13.87, 0.58], [5.35, 8.89, 11.39], [13.26, 6.43, 10.38], [3.76, 3.79, 8.73], [9.11, 3.27, 5.3], [14.62, 0.22, 4.33], [2.57, 9.13, 0.95], [4.93, 2.27, 6.53], [7.51, 8.58, 2.25], [9.95, 12.77, 0.41], [6.24, 1.75, 0.43], [13.29, 3.12, 7.7], [1.24, 10.68, 13.83], [1.01, 1.04, 7.15], [5.16, 10.27, 0.01], [3.02, 11.84, 6.16], [10.94, 9.87, 5.14], [8.37, 2.2, 11.63], [0.47, 3.32, 0.74], [11.64, 3.9, 2.04], [2.08, 12.17, 3.23], [13.62, 7.33, 2.14], [3.93, 3.82, 3.25], [11.58, 1.93, 5.02], [8.05, 7.6, 5.79], [12.96, 12.91, 1.26], [0.9, 9.68, 10.87], [14.12, 5.42, 6.22], [9.0, 0.02, 3.8], [10.51, 0.19, 7.41], [4.97, 0.16, 12.33], [9.42, 6.54, 2.1], [10.54, 5.69, 9.05], [3.37, 14.86, 6.44], [1.82, 6.17, 3.54], [15.09, 8.24, 4.43], [11.55, 6.23, 5.61], [9.39, 14.05, 9.74], [6.23, 0.28, 3.05], [15.05, 14.87, 11.22], [10.34, 3.86, 12.5], [0.57, 8.99, 8.07], [11.64, 12.73, 12.41], [14.72, 12.65, 4.41], [6.5, 7.18, 9.48], [7.18, 5.74, 14.01], [8.9, 9.04, 13.73], [3.89, 11.53, 13.0]]}}, "density": {"method": "The volume that VASP's r²SCAN+rVV10 gave after the learned potential's quench.", "known_error": "It was about 4% under the measured density in 32 chalcogenide glasses and films.", "g_per_cm3": 5.52}, "thermal_conductivity": {"method": "Calculated by the harmonic theory of Allen and Feldman, in r²SCAN+rVV10 without spin, by our plane-wave PAW DFT code. That relaxed the cell's atoms again at its volume, to 0.003 eV/Å, and found its force constants by perturbation theory, at 300 eV and Γ. They were interpolated to 4×4×4 wavevectors. The long-ranged forces of the Born charges are left out in this cell, where the filled and empty levels at that k-point, which may be a defect's, lie within 0.5 eV, and the levels there are smeared by 0.05 eV. A mode's diffusivity sums its couplings to the others by the heat flux, and we gave that sum's delta function a Gaussian's standard deviation of 0.27 meV, which is four spacings of the lower half of the modes. The modes have Bose–Einstein statistics, and the structure is frozen at every temperature. Anharmonicity, the long free paths of sound waves, any electrons' heat and a film's interfaces are left out.", "known_error": "It usually reads low, and it failed its check on changes. For about 35 chalcogenide glasses and films at room temperature, it gave a median of about 0.75 of the measured value, and 0.6 to 1.15 for eight in ten. Most bulk selenides read about 0.7, as did Ge₂Sb₂Te₅, the best-measured film, while one laboratory's films and two Te-rich glasses mostly read high. It followed the changes among bulk Ge–Ga–Se glasses, but among like tellurides it did worse than assuming none. Other temperatures are unchecked, and many such glasses soften or crystallise below 600 K.", "at_300_k_w_per_m_k": 0.126, "along_x_y_and_z_at_300_k_w_per_m_k": [0.127, 0.117, 0.134], "by_temperature_w_per_m_k": {"100 K": 0.12, "150 K": 0.124, "200 K": 0.125, "250 K": 0.126, "300 K": 0.126, "400 K": 0.127, "500 K": 0.127, "600 K": 0.127}}, "notes_on_the_results": {"remarks": ["2 of the 6 melts showed Bragg peaks at first, and ended amorphous only when cooled again, faster."]}, "run_times": ["r²SCAN+rVV10 relaxation, perturbation theory and Allen–Feldman sums in our DFT code (97 atoms): 3,059 s on 16 vCPUs (AMD EPYC)."]}